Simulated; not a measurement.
{"formula": "NaAgZn2F6", "space_group": "C2/c", "property": "electric field gradients and quadrupole couplings", "method": {"name": "r²SCAN", "program": "dft", "known_error": "In our tests on 74 crystals, 83 quadrupole couplings of various elements lay typically 10% from the measured ones, and within 25% four times in five, though small ones can be far off."}, "notes": ["The gradients are for atoms at rest. Vzz is the tensor's principal value of largest size. A coupling is the size of eQVzz/h, for the isotope's tabulated quadrupole moment Q (Stone, IAEA, INDC(NDS)-0833, 2021). A site's number counts its element's sites in the structure's order.", "The remaining notes are on the crystal's structure and ground state.", "r²SCAN puts Cu's and Ag's filled d levels too high, so such a compound's gap is typically 1 to 2 eV too narrow, and can close."], "caution": "Some of these results are doubtful; see the notes after them.", "structure": {"cell": {"a": 11.014, "b": 8.699, "c": 5.517, "beta": 95.06}, "sites": [["Na", "4e", 0, 0.0898, 0.25], ["Ag", "4e", 0, 0.6598, 0.25], ["Zn", "8f", 0.2456, 0.3917, 0.1763], ["F", "8f", 0.1093, 0.1117, 0.6104], ["F", "8f", 0.1501, 0.4709, 0.4489], ["F", "8f", 0.1539, 0.2041, 0.093]], "relaxed_in": "r²SCAN", "starting_structure": "a calculated one from the Alexandria database"}, "values": {"sites": {"Na": {"Vzz_1e21_V_per_m2": -0.8, "asymmetry": 0.92, "Vzz_axis": "at 27° to its shortest bond (to F)", "isotope": "23Na", "quadrupole_coupling_size_MHz": 2.0, "highest_NQR_line_MHz": 1.13}, "Ag": {"Vzz_1e21_V_per_m2": 3.61, "asymmetry": 0.91}, "Zn": {"Vzz_1e21_V_per_m2": -4.97, "asymmetry": 0.97, "isotope": "67Zn", "quadrupole_coupling_size_MHz": 14.7, "highest_NQR_line_MHz": 3.9}, "F1": {"Vzz_1e21_V_per_m2": 6.95, "asymmetry": 0.47}, "F2": {"Vzz_1e21_V_per_m2": -4.64, "asymmetry": 0.99}, "F3": {"Vzz_1e21_V_per_m2": 4.49, "asymmetry": 0.71}}}, "ground_state": {"method": "r²SCAN", "program": "dft", "energy_above_hull_meV_per_atom": 61, "magnetic_order": "none"}, "notes_on_the_results": {"notes": ["Where the asymmetry is near 1, Vzz's sign and axis say little."]}, "run_times": {"this_property": ["r²SCAN single point with electric field gradients (20 atoms, 180 k-points): 16 s on 16 vCPUs (Intel Xeon)."]}}